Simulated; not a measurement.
{"formula": "BiTeO4", "space_group": "C2", "property": "point defect", "of": {"defect": "Te vacancy", "site_is_one_of": [["Te", "4c", -0.0006, 0.552, 0.2493], ["Te", "4c", 0.2328, 0.6301, 0.6354]]}, "method": {"name": "DD-RSH-CAM supercell at one k-point, with the atoms held where r²SCAN left them after a search in PBEsol, and corrected for its size", "program": "VASP 6.6.1, with our DFT code for the band gap and the permittivities, and pydefect 0.10.1 for the correction", "known_error": "Seven anion vacancies' levels were 0.2 eV from measured ones on average."}, "notes": ["Charges from +2 to −2 were calculated, in a supercell of 72 atoms whose images lie 10.3 Å apart. There, at one mean-value k-point, away from Γ, VASP relaxed 19 defect structures with PBEsol, and then, with r²SCAN, the best at each charge that the defect held. A relaxation stops, often at its first step in the second functional, once it is predicted to gain under 4 meV more in the first or 8 meV in the second, and that gain is counted. One that runs out of steps may have up to 50 meV left. The size correction (after Kumagai and Oba) uses a static permittivity of 24 to 67 by axis.", "Each charge's spin was chosen at a k-point that splits degenerate levels, and in PBEsol unless another came close there, so a higher one may be the true one. Only the nearest neighbours are listed, so longer bonds may be left out.", "In our tests on nine oxides of Zn, Cd or main-group metals, DD-RSH-CAM's gap was always wider than the measured one, by 0.7 eV on average. So this gap may be too wide, and levels may lie nearer one edge or both than is given.", "The remaining notes are on the crystal's structure and ground state.", "With spin–orbit coupling a gap in r²SCAN is usually too narrow, so it needn't be nearer the real one than the gap without."], "caution": "Some of these results are doubtful; see the notes after them.", "values": {"host_band_gap_eV": 4.47, "stable_charges": null, "transition_levels": [{"charges": "+2/+1", "above_valence_band_eV": 1.01, "below_conduction_band_eV": 3.47}, {"charges": "+1/-1", "above_valence_band_eV": null, "below_conduction_band_eV": null}, {"charges": "-1/-2", "above_valence_band_eV": 2.58, "below_conduction_band_eV": 1.9}]}, "structure": {"cell": {"a": 12.788, "b": 5.608, "c": 10.306, "beta": 114.56}, "sites": [["Bi", "2a", 0, 0, 0], ["Bi", "2b", 0, 0.0673, 0.5], ["Bi", "4c", 0.2251, 0.5085, 0.0986], ["Te", "4c", -0.0006, 0.552, 0.2493], ["Te", "4c", 0.2328, 0.6301, 0.6354], ["O", "4c", 0.0685, 0.767, 0.4058], ["O", "4c", 0.0784, 0.331, 0.9065], ["O", "4c", 0.1003, 0.6675, 0.1662], ["O", "4c", 0.0989, 0.3019, 0.3584], ["O", "4c", 0.1033, 0.7924, 0.874], ["O", "4c", 0.111, 0.4527, 0.6699], ["O", "4c", 0.1833, 0.9416, 0.6541], ["O", "4c", 0.1849, 0.148, 0.1585]], "relaxed_in": "r²SCAN", "starting_structure": "a calculated one from the Alexandria database"}, "ground_state": {"method": "r²SCAN", "program": "our DFT code", "energy_above_hull_meV_per_atom": 0, "magnetic_order": "none"}, "notes_on_the_results": {"notes": ["VASP then ran DD-RSH-CAM on five of the defect's structures and on the perfect cell, with the atoms held. Those are the states that were stable in r²SCAN or might become so, and the hybrid hasn't tested any other charge. The valence-band top is the perfect cell's highest level, moved by r²SCAN's step from its k-point to the true top, and the gap of 4.5 eV is DD-RSH-CAM's by our DFT code. These values leave out spin–orbit coupling, which narrows the ground state's gap by 0.18 eV. DD-RSH-CAM's share of exact exchange falls from 100% at short range to 19% at long range, which is the inverse of the crystal's electronic permittivity, and is half way between at 0.4 Å.", "At a charge of 0 it was run only without spin, between two states that have spin. So a lower state there may have been missed, and the level that skips it isn't settled.", "As the Fermi level rises through the gap, the defect's charge seems to go from +2 to +1, then −1, then −2. (+2/+1) lies 1.01 eV above the valence-band top and 3.47 eV below the conduction-band bottom. (+1/−1) isn't settled, and came out 1.82 eV above the valence-band top and 2.66 eV below the conduction-band bottom. It takes more than one electron at once (negative U), and there the charge 0 lies 0.11 eV higher. (−1/−2) lies 2.58 eV above the valence-band top and 1.90 eV below the conduction-band bottom.", "Counting from the valence-band top, the study from r²SCAN's energies, in HSE06's gap of 3.7 eV, has (+1/−1) at 1.27 eV; (−1/−2) at 1.98 eV. That puts (+1/−1) 2.47 eV and (−1/−2) 1.76 eV below HSE06's conduction-band bottom.", "At a charge of −1, with one unpaired electron and 91% of the atoms' spin on two O, one O atom nearby moves 1.4 Å towards the site, and then has 1 O at 1.36 Å. At a charge of +1, with one unpaired electron and 88% of the atoms' spin on two O, one O atom nearby moves 1.6 Å, into the empty site, and then has 2 O at 1.32 to 1.43 Å. At a charge of −2, one O atom nearby moves 1.3 Å towards the site, and then has 1 O at 1.49 Å. At a charge of +2, with two unpaired electrons and 71% of the atoms' spin on three O, one O atom nearby moves 1.6 Å, into the empty site, and then has 2 O at 1.32 to 1.43 Å.", "At a charge of +1, DD-RSH-CAM leaves a force of 2.2 eV/Å, net of any in the perfect cell, on an atom, so that state might gain up to some tenths of an eV by relaxing.", "It didn't settle on every site, so a lower one may have been missed.", "The study in r²SCAN has these doubts, which the hybrid hasn't tested. A separate search, for the crystal's doping limits or its neutral vacancies, which our DFT code relaxed from a learned potential's guesses, found this defect lower, with a formation energy at the valence-band top of 4.84 eV at a charge of 0, 10.05 eV at −3, 11.24 eV at −4 and 16.79 eV at −6, though perhaps on another site. So a stable charge or a level may be missing or wrong here.", "Another form of this crystal is 4 meV per atom lower, so this one may be unstable to a distortion that this supercell can't hold.", "The remaining notes are on the crystal's structure and ground state.", "Without spin–orbit coupling, a wide gap in r²SCAN of an oxide of Bi is typically within about 10% of the measured edge of absorption."]}, "run_times": {"this_property": ["Our DFT code, r²SCAN DFPT permittivity and Born charges with their ground state (24 atoms, 30 k-points, further k-points of its own for the field's response): 38 s on 16 vCPUs (AMD EPYC).", "Our DFT code, RPA@r²SCAN dielectric matrix at one q-point with its ground state (24 atoms, 3 k-points, 1,402 empty bands, 150 eV screening cutoff): 2.2 min on 16 vCPUs (AMD EPYC).", "Our DFT code, DD-RSH-CAM single point (24 atoms, 30 k-points): 3.6 min on 16 vCPUs (AMD EPYC).", "Our DFT code, DD-RSH-CAM's screened stand-in single point with band energies (24 atoms, 30 k-points, bands at 4 k-points): 4.8 min on 16 vCPUs (AMD EPYC).", "Our DFT code, r²SCAN single point (24 atoms, 30 k-points): 22 s on 4 vCPUs (AMD EPYC).", "Our DFT code, HSE06 single point with band energies (24 atoms, 30 k-points, bands at 4 k-points): 3.7 min on 16 vCPUs (AMD EPYC).", "Our DFT code, r²SCAN single point with band energies (24 atoms, 60 k-points, bands at 4 k-points): 12 s on 16 vCPUs (AMD EPYC).", "Our DFT code, r²SCAN DFPT Γ-point phonons, permittivity and Born charges with their ground state (24 atoms, 30 k-points, further k-points of its own for the field's response): 97 s on 16 vCPUs (AMD EPYC).", "pydefect, finite-size charge corrections, 23 runs: 2 to 3 s each on 4 vCPUs, summing to 49 s.", "Its runs, timed or not, include those on the perfect crystal, and the semilocal search for the defect's structures."]}}